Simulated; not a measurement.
{"formula": "BaCuMg2Se4", "space_group": "Cmcm", "property": "optical response and colour of a metal", "method": {"name": "r²SCAN", "program": "dft", "known_error": "In our tests on 21 metals, its reflectance near 633 nm missed the measured one by 4 percentage points in the median, but by 19 to 28 in copper, TiN and AuAl₂, and in an earlier test by 38 in VN."}, "notes": ["The spectrum is that of independent particles, without local fields or spin–orbit coupling. The free electrons' damping isn't calculated, but taken as 0.1 eV. The transitions between bands are smeared by 0.1 eV, and their lifetimes, which would smooth peaks and dips, are left out.", "A reflectance is a flat surface's at normal incidence, and the colour is that of its mirror reflection in daylight. They and ε are means over polarisations. The film is free-standing and has that mean ε, and the sunlight is AM1.5G. The sphere is far smaller than the wavelength, and a value for a range is a mean over photon energy.", "The lowest plasmon is taken as the first energy at which ε₁ rises through zero with an ε₂ under 2, or under 5 if that zero is sharp. The strongest peak of energy loss can lie far higher. Over 8 eV ε₁ often grazes zero, so the plasmon can be many eV wide, and another zero could have counted. Its energy hasn't been tested against measurement."], "structure": {"cell": {"a": 4.005, "b": 13.734, "c": 13.76}, "sites": [["Ba", "4c", 0, 0.1187, 0.25], ["Cu", "4c", 0, 0.8415, 0.25], ["Mg", "8f", 0, 0.3755, 0.0544], ["Se", "4a", 0, 0, 0], ["Se", "4c", 0, 0.4351, 0.25], ["Se", "8f", 0, 0.2576, 0.6073]], "relaxed_in": "r²SCAN", "starting_structure": "a calculated one from the Alexandria database"}, "values": {"unscreened_plasma_energy_of_free_electrons_eV": 1.72, "least_unscreened_plasma_energy_over_polarisations_eV": 0.91, "polarisation_of_plasmon_and_onset": "along a", "lowest_plasmon_eV": 14.34, "interband_onset_eV": null, "reflectance_percent": {"450 nm": 17, "550 nm": 12, "633 nm": 14, "650 nm": 14}, "permittivity_at_633_nm": {"ε1": 3.8, "ε2": 1.7}, "interband_ε2": {"0.5 eV": 20, "0.75 eV": 5.1, "1 eV": 2.9, "1.25 eV": 1.4, "1.5 eV": 1.2, "2 eV": 1.5, "3 eV": 0.44, "5 eV": 8.9}, "colour_CIELAB": {"L*": 43, "a*": 5, "b*": -10, "C*": 11}, "sunlight_absorbed_by_an_opaque_piece_percent": 78, "daylight_through_a_10_nm_film_percent": 88, "width_of_hyperbolic_range_eV": 0.0, "absorption_of_a_small_sphere_in_water_um2_per_um3": {"400 to 700 nm": 3.1, "700 to 1350 nm": 12}, "mean_interband_ε2_from_800_to_2500_nm": 4.7}, "ground_state": {"method": "r²SCAN", "program": "dft", "energy_above_hull_meV_per_atom": 100, "magnetic_order": "none"}, "notes_on_the_results": {"notes": ["The free electrons' plasma energy is 1.72 eV (2.3 along a, 0.9 along b and 1.6 along c). The plasmon is given for light polarised along a, where the crystal conducts best. That polarisation's ε₁ first rises through zero at 1.15 eV, but with an ε₂ of 2.7 that is too damped to count as a plasmon. With such a loss a zero counts only if its width is under a fifth of its energy, and this one's width is 0.49 eV. The lowest zero that is sharp, or has little loss, is the plasmon at 14.34 eV. By axis, the lowest plasmons are: none under 8 eV (a zero at 1.15 eV is too damped) along a, none under 8 eV (a zero at 0.61 eV is too damped) along b and 1.20 eV along c.", "Up to 8 eV, the mean ε₂ of the transitions between bands has local peaks of 1.8 at 1.8 eV and 10 at 5.2 eV. For light polarised along a, the ε₂ of the transitions between bands is already over 1 at 0.3 eV, the lowest energy that is looked at, so no onset is given. But it falls under 1 higher up. Counting only energies below 5 eV, it stays there longest from 2.26 eV, and that stretch ends at 3.56 eV. A clear window, in which it stays under 1 just above the plasmon, is looked for only where the plasmon lies under 5 eV.", "At 633 nm, depending on the polarisation, it reflects 13% along a, 15% along b and 13% along c, a contrast of 2 points.", "Between 0.5 and 5 eV, a small sphere of it in water absorbs with its most prominent peak at 1.02 eV, where its cross-section for each volume is 42 μm² per μm³ and ε is −3.4 + 1.2i for the polarisation that absorbs most. The sphere's plasmon needs ε₁ near −3.5 and a small ε₂.", "From 0.62 eV to 1.19 eV, ε₁ is negative for one polarisation and positive for another, and that is the widest of several such stretches. But to count as hyperbolic it has to be larger in size than ε₂ in both, and no such range is 0.05 eV wide. Within that stretch it comes nearest at 1.16 eV, where ε is 0.08 + 2.7i along a, 1.2 + 1.9i along b and −0.55 + 0.95i along c."]}, "run_times": {"this_property": ["r²SCAN single point with independent-particle optics (16 atoms, 192 k-points, 230 bands, k·p interpolation between the k-points): 80 s on 16 vCPUs (AMD EPYC)."]}}